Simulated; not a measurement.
{"property": "capture of carriers at a defect's level", "host": "4H-SiC", "formula": "SiC", "space_group": "P6_3mc", "defect": "F on a site of C next to vanadium (V, which isn't a vacancy) on a site of Si", "symbol": "F_C–V_Si", "level": "(+2/+1)", "lies_on": "the hexagonal site of C and the quasi-cubic site of Si", "series": ["Capture at the levels of F_C–V_Si in 4H-SiC", "Capture at the (+2/+1) level of F_C in 4H-SiC, alone and with a neighbouring defect", "Capture at the (+2/+1) level of V_Si in 4H-SiC, alone and with a neighbouring defect"], "method": "Every value is calculated by DFT, and not measured, in our plane-wave PAW DFT code. Each is under its method's name: the screened hybrid HSE06; DD-r²SCAN, which is r²SCAN with a share of 1/ε∞ = 0.151 of unscreened exact exchange; the middle-range hybrid HISS; or plain r²SCAN, whose gap is too narrow. The cell has 160 sites, on r²SCAN's lattice, with a shifted 2×2×2 k-mesh and smooth cutoffs centred on 510 eV (HSE06 and HISS) and 570 eV (DD-r²SCAN and r²SCAN). Each charge's start came from a search of many sites, shapes and spins in r²SCAN and HSE06, on an earlier build. HSE06 relaxed those starts. To find two states that a downhill path joins, one charge's structure is then given the other charge and relaxed. Each method relaxed both states at those spins, and followed each along the line through the minima, with closed shells kept unpolarised. Lower electronic states were searched for at both minima's structures, and not at the other points. The points take a looser SCF tolerance than the default, which moved a test's energy by under 0.2 meV. Where the carrier leaves its orbital on the defect, the difference of the two curves is extended as a straight line. Levels have Kumagai and Oba's correction (Phys. Rev. B 89, 195205), and count from that method's own band edges. The ions beyond the cell are added, as a second vibration that a point charge displaces, to the relaxation energies, Huang–Rhys factors, light, barriers and cross-sections. Cross-sections follow Alkauskas, Yan and Van de Walle (Phys. Rev. B 90, 075202), on each method's anharmonic curves. All take HSE06's electron–phonon coupling with the bands within 26 meV of the edge, uncorrected for the cell's charge, and a point charge's Sommerfeld factor at HSE06's harmonic mean mass. That analysis is by our own code. There is no spin–orbit coupling, dispersion term, vibrational entropy or narrowing of the gap by vibrations.", "lab_check": {"result": "This kind missed most of the marks that were set before it was compared with measurements. Only its levels passed. The figures are HSE06's, mostly for Si, Ge and GaN, and no gate oxide or silicon nitride was checked.", "levels": "Passed in HSE06 and DD-r²SCAN, and missed in the other two. 55 of 57 were found, and missed by 0.13 eV on average (10% of the gap), and by up to 0.67. DD-r²SCAN's missed by 0.13, HISS's by 0.18 and r²SCAN's by 0.28. Differences within a host missed by 0.14 eV, which is 90% of their mean size, though those over 0.2 eV had the right sign in 93% of pairs. The only three in oxides (Ga₂O₃ and ZnO) were all about 0.4 eV too shallow (34 to 71% of their depth). HSE06's gaps of GaN and AlN are 8% too narrow, and the other hybrids' 5 to 16% too wide. Oxides' gaps may be further off.", "relaxation_energies": "Missed. 20 were too large by 0.17 eV on average (53% of the measured mean), as an offset and not a factor, and the other hybrids' were larger still. In GaN about 0.07 eV of that comes from how the measured ones are defined. Changes within a host were good to 28%, and those over 0.1 eV had the right sign in 96% of pairs. Ten phonon energies were 37% too low, largely as they leave out the ions beyond the cell.", "light": "Missed. All 16 energies were too low, by 0.45 eV on average (17%; DD-r²SCAN's missed by 12% and HISS's by 11%) and by up to 1.3 in ZnO, though changes over 0.2 eV within a host all had the right sign. Ten widths in GaN were within 11% on average, but their order was unreliable.", "cross_sections": "Missed badly. 30 of 44 got a value. The 16 that release under three times their relaxation energy were off by a median factor of 10, and by up to 10⁵. The other 14 were off by a median factor of about 6,000, and by up to 10¹⁰ or more, nearly all too low, as were all 7 at attractive centres.", "barriers": "Missed. The cross-sections' own had a value for only 11, which missed by 0.02 eV on average, or as much as their size. Of the 16 classical barriers on the curves, 8 were under 0.1 eV, and the rest were 0.12 to 2.3 eV. So a high barrier or a small cross-section here doesn't show that the real capture is slow."}, "known_error": "A random sample, of 69 levels of 25 defects, was repeated in HSE06 in a cell about twice as large, at one k-point. In gaps over 2 eV the levels moved by 0.3% of the gap on average, the relaxation energies by 1.5% of their mean and the barriers by 5% of theirs. In narrower gaps those were 1.3%, 7% and 27%, the last mostly in a few cases. Cross-sections typically moved under twofold, but at worst by over 10⁵ (in Ge). By the later, fuller set of those repeats, about one in nine distances between the minima, and one in seven Huang–Rhys factors, moved by 10% or more. Searching 26 crossings in all coordinates changed their barriers by about 20% of their mean, and lowered 5 by over 0.1 eV. In a small cell, VASP's HSE06 repeated 172 sums of the two relaxation energies to 0.3% of their mean in the wider gaps, and to 0.5% in the narrower. In one more it ended in another electronic state, and was 55% higher. A barrier that rests on an extended curve is rough. Searching 61 defects again, with three times the random moves, found a lower state at 7 of their 183 stable charges (4%).", "definitions": "Q is the mass-weighted distance along the straight line from the higher charge's minimum (x = 0) to the lower's (x = 1). A charge's relaxation energy is its energy at the other's structure above its own minimum. Its phonon energy is from the cell's curvature along Q about that minimum, and its Huang–Rhys factor counts the phonons in its relaxation. A barrier on the curves is the least classical energy at which the two states meet, with the carrier at its band's edge. Tunnelling or a crossing off the line can make a real activation energy far lower, and a repulsive centre's field adds to it. Marcus's is (released − λ)²/4λ, for the mean relaxation energy λ, where the two are within twofold. A capture is inverted if it releases more than the final charge's relaxation energy. Light's energies are vertical ones, between the level and that band's edge. They're given where they lie in the gap and both charges keep the carrier on the defect, and don't show that it glows. A width is at half height, for a Gaussian. It takes one vibration along the line for all those in the cell, and so is narrower than they would give wherever soft and stiff ones both take part. A cross-section is for direct capture by many phonons alone, into one final structure, and is the coefficient over √(3kT/m), with the density-of-states mass. It leaves out capture through excited or hydrogen-like states, other vibrations, Auger capture and light, so a real one can be far larger. The carrier is taken to be in its band, though many oxides trap holes by themselves. A host's atom between the sites, with an empty site beside it, has sometimes just swung aside by about 1 Å, with its bonds whole. A small v is a vacancy.", "notes_with_values_in_HSE06_unless_they_name_another_method": ["Some of these results are doubtful; see the notes after them."], "band_gap_eV": {"HSE06": 3.14, "DD-r²SCAN": 3.5, "HISS": 3.68, "r²SCAN": 2.61}, "level_above_valence_band_eV": {"HSE06": 1.57, "DD-r²SCAN": 1.64, "HISS": 1.88, "r²SCAN": 1.1}, "distance_between_the_minima_u½Å": {"HSE06": 3.84, "DD-r²SCAN": 3.97, "HISS": 3.89, "r²SCAN": 4.08}, "longest_move_of_an_atom_Å": {"HSE06": 0.81, "DD-r²SCAN": 0.84, "HISS": 0.82, "r²SCAN": 0.86}, "part_of_each_relaxation_energy_from_ions_beyond_the_cell_eV": 0.09, "states": [{"charge": 2, "net_spin_μB": 2, "structure_in_HSE06": "One V lies on a 4-fold site of Si, with 3 C at 1.99 to 2.02 Å and 1 F at 2.06 Å. One F lies on a 4-fold site of C, with 3 Si at 1.87 to 2.35 Å and 1 V at 2.06 Å. Those two atoms are 2.06 Å apart.", "relaxation_energy_eV": {"HSE06": 0.9, "DD-r²SCAN": 0.92, "HISS": 1.06, "r²SCAN": 0.71}, "phonon_energy_meV": {"HSE06": 34, "DD-r²SCAN": 37, "HISS": 36, "r²SCAN": 35}, "Huang_Rhys_factor": {"HSE06": 24.0, "DD-r²SCAN": 23.0, "HISS": 28.0, "r²SCAN": 19.0}}, {"charge": 1, "net_spin_μB": 1, "structure_in_HSE06": "One V lies on a 4-fold site of Si, with 3 C at 1.98 to 2.04 Å and 1 F at 2.07 Å. One F lies 0.62 Å from a 4-fold site of C, with 2 Si at 1.87 to 1.92 Å and 1 V at 2.07 Å. Those two atoms are 2.07 Å apart.", "relaxation_energy_eV": {"HSE06": 0.56, "DD-r²SCAN": 0.65, "HISS": 0.69, "r²SCAN": 0.58}, "phonon_energy_meV": {"HSE06": 36, "DD-r²SCAN": 38, "HISS": 39, "r²SCAN": 35}, "Huang_Rhys_factor": {"HSE06": 14.0, "DD-r²SCAN": 16.0, "HISS": 16.0, "r²SCAN": 15.0}}], "electron_capture": {"reaction": "F_C–V_Si(+2) + e⁻ → F_C–V_Si(+1)", "centre": "attractive", "energy_released_eV": {"HSE06": 1.57, "DD-r²SCAN": 1.87, "HISS": 1.8, "r²SCAN": 1.5}, "barrier_on_the_curves_eV": {"HSE06": "not found, as the level stops moving", "DD-r²SCAN": "not found, as the level stops moving", "HISS": "not found, as the level stops moving", "r²SCAN": "not found, as the level stops moving"}, "Marcus's_barrier_eV": {"HSE06": 0.24, "DD-r²SCAN": 0.37, "HISS": 0.24, "r²SCAN": 0.29}, "emitted_light_eV": {"HSE06": 1.01, "DD-r²SCAN": 1.21, "HISS": 1.11, "r²SCAN": 0.93}, "absorbed_light_that_frees_the_carrier_eV": {"HSE06": 2.47, "DD-r²SCAN": 2.78, "HISS": 2.86, "r²SCAN": 2.22}, "no_cross_section": "The curves give none."}, "hole_capture": {"reaction": "F_C–V_Si(+1) + h⁺ → F_C–V_Si(+2)", "centre": "repulsive", "energy_released_eV": {"HSE06": 1.57, "DD-r²SCAN": 1.64, "HISS": 1.88, "r²SCAN": 1.1}, "barrier_rests_on_an_extended_curve_in": "HSE06, DD-r²SCAN and HISS", "barrier_on_the_curves_eV": {"DD-r²SCAN": "0.1 to 0.4, by whether the extension is straight or follows the carrier's eigenvalue, whose 0.4 is usually the nearer", "HISS": "0.2 to 0.5, by whether the extension is straight or follows the carrier's eigenvalue, whose 0.5 is usually the nearer"}, "Marcus's_barrier_eV": {"HSE06": 0.24, "DD-r²SCAN": 0.23, "HISS": 0.29, "r²SCAN": 0.08}, "emitted_light_eV": {"HSE06": 0.67, "DD-r²SCAN": 0.72, "HISS": 0.82, "r²SCAN": 0.39}, "its_width_at_0_K_eV": {"r²SCAN": 0.29}, "absorbed_light_that_frees_the_carrier_eV": {"HSE06": 2.13, "DD-r²SCAN": 2.29, "HISS": 2.57, "r²SCAN": 1.68}, "doubts_on_the_cross_section": "The coupling was taken at a minimum beyond the stretch over which the curves follow one orbital, so it may be another orbital's.", "direct_multiphonon_cross_section_at_300_K_cm²": {"HSE06": 6.1e-20, "r²SCAN": 2.4e-19}, "in_HSE06": {"coupling_eV_per_u½Å": 0.044, "coupling_taken_at": "F_C–V_Si(+1)", "Sommerfeld_factor_at_300_K": 0.0028, "coefficient_at_300_K_cm³_per_s": 5.6e-13, "cross_section_cm²": {"150 K": 4.1e-21, "450 K": 3.3e-19}, "its_activation_energy_near_300_K_eV": 0.11}}, "agreement_between_methods": {"the_level_lies": {"in the gap's upper half": "HSE06 and HISS", "in the gap's lower half": "DD-r²SCAN and r²SCAN"}, "the_electron's_capture_is": {"inverted": "HSE06, DD-r²SCAN, HISS and r²SCAN"}, "the_hole's_capture_is": {"inverted": "HSE06, DD-r²SCAN, HISS and r²SCAN"}, "range_of_λ_among_the_hybrids_as_percent_of_its_mean": 18}, "atoms_in_HSE06": {"orbital_that_takes_the_carrier": "By Löwdin's projections at x = 0.43 and one k-point, which can make like atoms differ, it has 34% on Si1 (mostly p), 11% on Si2 (mostly p) and 10% on Si3 (mostly p), and 10% on the half of the atoms that is furthest from the defect.", "bonds_and_near_distances_that_change_most_Å_from_+2_to_+1": ["Si1–F1 1.874 → 2.641", "Si3–F1 2.349 → 1.867", "Si2–F1 2.285 → 1.923", "V1–Si1 3.29 → 3.13", "Si1–C4 1.817 → 1.877", "C8–Si5 1.942 → 1.889", "C7–Si4 1.942 → 1.892"], "columns": "atom | place at x = 0, in Å from the defect's middle | move to x = 1, in Å | moments at x = 0 and 1, in μB | Bader charges likewise", "nearest_atoms": ["V1 | 0.09 -0.99 0.25 | -0.06 0.06 0.02 | 1.81 1.70 | 1.55 1.52", "F1 | -0.09 0.99 -0.25 | 0.67 -0.18 -0.42 | 0.04 -0.04 | -0.92 -0.97", "Si1 | -1.66 1.79 0.40 | 0.01 -0.09 0.03 | 0.01 -0.36 | 2.92 2.22", "C1 | 1.73 -1.95 -0.35 | -0.03 0.02 0.01 | 0.00 0.00 | -2.64 -2.65", "C2 | -1.56 -1.95 -0.35 | -0.02 0.02 0.01 | 0.01 0.00 | -2.63 -2.63", "C3 | 0.09 -0.99 2.27 | -0.02 0.01 0.01 | 0.01 0.00 | -2.64 -2.64", "Si2 | 1.92 1.85 0.44 | -0.04 -0.05 -0.07 | 0.01 -0.01 | 2.81 2.88", "Si3 | 0.08 0.79 -2.58 | 0.06 0.01 0.10 | 0.01 -0.01 | 2.79 2.90", "C4 | -1.46 3.45 -0.31 | 0.00 -0.04 0.02 | 0.00 -0.03 | -2.86 -2.84", "C5 | -1.45 1.67 2.21 | -0.04 0.01 0.07 | 0.00 -0.05 | -2.86 -2.88", "C6 | -2.99 0.77 -0.31 | -0.08 -0.01 0.01 | 0.00 -0.05 | -2.85 -2.86", "C7 | 1.63 1.68 -2.83 | 0.03 0.01 -0.05 | 0.00 0.00 | -2.85 -2.87", "C8 | 3.15 0.77 -0.32 | 0.07 0.01 0.00 | 0.00 0.00 | -2.84 -2.86", "Si4 | 1.63 1.68 -4.78 | 0.01 0.01 0.00 | 0.00 0.00 | 2.85 2.87", "Si5 | 4.74 1.68 0.33 | 0.01 0.00 -0.01 | 0.00 0.00 | 2.85 2.87"]}, "curves_in_HSE06": {"columns": "x | Q in u½Å | the cell's energy in eV above its own minimum, of F_C–V_Si(+2) | of F_C–V_Si(+1). Brackets mark a point that the curve leaves out, as one charge's electrons are changing their state there or before it, and a dash one that wasn't obtained.", "points": ["-0.67 | -2.57 | 2.684 | 2.838", "-0.55 | -2.11 | 1.471 | 1.680", "-0.41 | -1.58 | 0.635 | 0.915", "-0.32 | -1.22 | 0.325 | 0.653", "0.00 | 0.00 | 0.000 | 0.474", "0.14 | 0.55 | 0.031 | 0.533", "0.29 | 1.10 | 0.104 | 0.564", "0.43 | 1.64 | 0.201 | 0.498", "0.57 | 2.19 | 0.318 | 0.342", "0.71 | 2.74 | 0.455 | 0.172", "0.86 | 3.29 | 0.616 | 0.046", "1.00 | 3.84 | (0.808) | 0.000", "1.25 | 4.80 | (1.259) | 0.159", "1.49 | 5.71 | (1.897) | 0.603", "1.74 | 6.68 | (2.883) | 1.390", "2.02 | 7.75 | (4.316) | 2.581"]}, "host_crystal": {"primitive_cell_Å": ["3.0779 0.0000 0.0000", "-1.5390 2.6655 0.0000", "0.0000 0.0000 10.0772"], "supercell_matrix": [[0, 4, 0], [2, -1, -1], [-5, -2, 0]], "nearest_image_Å": 12.3, "means_over_directions_in_r²SCAN": {"optical_permittivity": 6.64, "static_permittivity": 10.0, "mean_longitudinal_optical_phonon_meV": 121}, "masses_of_one_band_and_valley_in_HSE06": {"electron": {"density_of_states": 0.35, "harmonic_mean": 0.34}, "hole": {"density_of_states": 1.6, "harmonic_mean": 0.68}}}, "notes_on_the_results": {"notes_with_values_in_HSE06_unless_they_name_another_method": ["F_C–V_Si(+1) is never the lowest charge (a negative U), by at least 0.01 eV: +2 and 0 are equal at 1.56 eV from the valence band's edge, though their lowest states and its own aren't all on one kind of site.", "In the search for starts F_C–V_Si(+1) had another spin within 0.1 eV, so its spin is undecided.", "F_C–V_Si(+1) has opposed moments, and may be a broken-symmetry stand-in for its true spin state.", "In HSE06, DD-r²SCAN, HISS and r²SCAN the level stops moving along the line before it reaches the conduction band. An excited state, which an extended curve may follow, or other motions could still take it there, so this doesn't show that electrons are captured slowly.", "In HSE06, DD-r²SCAN, HISS and r²SCAN the carrier moves to other atoms on the way to the conduction band, and the curves follow it. Its first orbital might still reach the band.", "In HSE06, DD-r²SCAN and HISS F_C–V_Si(+2) changes its electronic state on the way to the valence band, probably as its remaining electron hops to the carrier's atom. Its curve is extended from before that change.", "In HSE06 an atom moves by over 0.6 Å, so one straight vibration describes the change only roughly.", "In DD-r²SCAN, HISS and r²SCAN a curve has a hump between the minima, so the straight line is a poor path, and its barriers, phonon energies and cross-sections may be far off."]}, "run_times": ["HSE06 relaxation and search for lower electronic states in our DFT code, 3 runs (160 atoms): 41 to 54 s each on one H100.", "HSE06 in our DFT code: both charges' relaxations, the points of both curves, and the searches for lower electronic states (160 atoms): 486 s on one H100.", "HSE06 relaxation of the perfect supercell, and band edges in the primitive cell, in our DFT code (160 atoms): 17 s on one H200.", "HSE06 electron–phonon couplings with the band edges in our DFT code (160 atoms): 130 s on one H100.", "DD-r²SCAN in our DFT code: both charges' relaxations, the points of both curves, and the searches for lower electronic states (160 atoms): 721 s on one H100.", "DD-r²SCAN relaxation of the perfect supercell, and band edges in the primitive cell, in our DFT code (160 atoms): 17 s on one H200.", "HISS in our DFT code: both charges' relaxations, the points of both curves, and the searches for lower electronic states (160 atoms): 583 s on one H100.", "HISS relaxation of the perfect supercell, and band edges in the primitive cell, in our DFT code (160 atoms): 24 s on one H200.", "r²SCAN in our DFT code: both charges' relaxations, the points of both curves, and the searches for lower electronic states (160 atoms): 3,082 s on 32 vCPUs (AMD EPYC 9755).", "r²SCAN relaxation of the perfect supercell, and band edges in the primitive cell, in our DFT code (160 atoms): 28 s on 32 vCPUs (AMD EPYC)."]}